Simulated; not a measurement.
{"formula": "Pa3Sb4", "space_group": "I-43d", "property": "magnetic ordering temperature, exchange couplings and magnons", "method": {"name": "r²SCAN linear response, with a classical Monte Carlo", "program": "The DFT code and UppASD 6.0.2"}, "notes": ["The spins are turned slightly, with all the electrons free to relax, and the energy is mapped on E = −Σ J e·e over pairs of unit vectors, so a positive J favours parallel spins.", "The response is on a k-mesh of 343 points, with 152 empty bands and a smearing of 0.1 eV.", "The Curie–Weiss temperature is much rougher than an ordering temperature, and can have the wrong sign where couplings compete.", "The remaining notes are on the crystal's structure and ground state.", "Few compounds of Pa have been made, so a missing competing phase is likelier than usual.", "A partly filled 5f shell has several states in r²SCAN, and a calculation can end in one that is up to 0.1 eV per atom above the lowest, with another gap and another ranking of the magnetic orders. In our tests, r²SCAN's volumes for metals with moments on uranium, plutonium or americium ran from 6% too small to 15% too large.", "The ground state's moments on protactinium are the spins alone, without the orbital moments that spin–orbit coupling brings. The real moments on protactinium, and their order, may be quite different, and in many such metals they vanish.", "DFT can miss strong correlation in the 5f bands of protactinium, so the real states at the Fermi level may be quite different.", "r²SCAN+rVV10 can give a metal moments that are too large, or that the real one lacks, and can choose the wrong order."], "caution": "Some of these results are doubtful; see the notes after them.", "structure": {"cell": {"a": 9.157}, "sites": [["Pa", "12a", 0.375, 0, 0.25], ["Sb", "16c", 0.0793, 0.0793, 0.0793]], "relaxed_in": "r²SCAN+rVV10", "starting_structure": "a calculated one from the Materials Project"}, "values": {"curie_temperature_K": null}, "ground_state": {"method": "r²SCAN+rVV10", "program": "dft", "energy_above_hull_meV_per_atom": 0, "magnetic_order": "ferromagnetic"}, "notes_on_the_results": {"notes": ["Because of the f moments of Pa, none of the figures below is given as a value.", "In this calculation it is a metal. Its spins are Pa 0.99 μB, with what they induce around them. Spin–orbit coupling is left out, and the functional describes the f moments of Pa badly, so what follows may be far from the truth.", "The chief couplings in meV, each with the first atom's number of such neighbours: Pa–Pa +6.43 (8 at 4.28 Å), +6.32 (4 at 5.12 Å), −0.42 (8 at 6.27 Å), +0.99 (8 at 7.93 Å), +1.19 (4 at 8.25 Å).", "All of one atom's couplings add up to: Pa +85.2 meV. The model fades them out between 7 and 14 Å, and each sum is of the faded ones, though the chief couplings are given whole.", "In the model this order is stable against every small turn, so no spiral, canting or other order lies lower.", "In a classical Monte Carlo (UppASD) it orders at 275 K, against 330 K in mean field. Moments this small change their size as they turn, which the model leaves out, so the temperatures may be wrong by a factor of two or more. The Curie–Weiss temperature is +330 K.", "Magnons, by UppASD's linear spin-wave theory without anisotropy: their band is 227 meV wide, and the stiffness D of ħω = Dq² is 740 meV Å². That is an exchange stiffness A of 4.6 pJ/m. The higher magnons would be broadened by the electrons' spin flips. The model holds these small moments at a fixed size, so its magnons may be far off.", "The remaining notes are on the crystal's structure and ground state.", "Spin–orbit coupling takes the ground state's density of states at the Fermi level from 1.41 to 1.78 per eV per atom. So large a change may come from a sharp peak, and is then unreliable."]}, "run_times": {"this_property": ["r²SCAN single point (14 atoms, 4×4×4 k-mesh, spin-polarised, light settings): 83 s on 4 vCPUs (AMD EPYC).", "r²SCAN single point with exchange couplings (14 atoms, 7×7×7 k-mesh, spin-polarised): 28 min on 16 vCPUs (AMD EPYC).", "UppASD, classical Heisenberg Monte Carlo temperature scan with the model's ground state and spin waves (6 spins and 534 couplings per cell, supercells of some thousands of spins): 21 s on 16 vCPUs (Intel Xeon).", "Together these used 7.7 vCPU-hours."]}}